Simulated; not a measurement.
{"formula": "Tl2TeCl6", "space_group": "Fm-3m", "property": "band gap under pressure", "method": {"name": "r²SCAN+rVV10, from cells of slightly less and more volume with the shape and atoms relaxed, at 0 K", "program": "dft", "known_error": "In our tests of r²SCAN on nine mostly stiff crystals without moments, the gap's dE/d ln V was on average 1.0 eV from the measured one and its dE/dP 7 meV per GPa, though a soft crystal's error per GPa can be many times that."}, "notes": ["The slopes leave out spin–orbit coupling, which can change them.", "The remaining notes are on the crystal's structure and ground state.", "Without spin–orbit coupling, the gap in r²SCAN+rVV10 of a halide of Tl or Pb is typically about 10% too narrow."], "values": {"gap_slope_with_pressure_meV_per_GPa": -81.5, "gap_slope_with_log_volume_eV": 1.86, "least_direct_gap_slope_with_log_volume_eV": 1.41, "hydrostatic_bulk_modulus_GPa": 22.8}, "structure": {"cell": {"a": 10.003}, "sites": [["Tl", "8c", 0.25, 0.25, 0.25], ["Te", "4a", 0, 0, 0], ["Cl", "24e", 0.2537, 0, 0]], "relaxed_in": "r²SCAN+rVV10", "starting_structure": "a measured one from the Crystallography Open Database"}, "ground_state": {"method": "r²SCAN+rVV10", "program": "dft", "energy_above_hull_meV_per_atom": 0, "band_gap_eV": 2.59, "band_gap_with_spin_orbit_eV": 2.49, "magnetic_order": "none"}, "notes_on_the_results": {"notes": ["With 2% less and more volume (steps of 0.02 in ln V), and the shape and atoms relaxed, the pressure changes by +0.49 and −0.43 GPa, which is a bulk modulus of 22.8 GPa.", "The r²SCAN+rVV10 gap changes by −38 meV when squeezed and by +37 meV when stretched, so dE/d ln V is 1.86 eV and dE/dP is −81.5 meV per GPa.", "The least direct gap changes by −29 meV when squeezed and by +28 meV when stretched, so its dE/d ln V is 1.41 eV and its dE/dP is −61.9 meV per GPa."]}, "run_times": {"this_property": ["r²SCAN+rVV10 relaxation in a fixed cell, 3 runs (9 atoms, 6×6×6 k-mesh): from 6 s (1 step) to 8 s (3 steps) on 16 vCPUs (AMD EPYC), summing to 22 s.", "r²SCAN+rVV10 single point with band energies, 3 runs (9 atoms, 4×4×4 k-mesh, bands at 8 k-points): 7 s each on 4 vCPUs (AMD EPYC), summing to 21 s.", "Together these used 7.3 vCPU-minutes."]}}